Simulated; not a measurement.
{"material": "P6₃/mmc BN(0001) on Fm-3m NiSi₂(111)", "what": "A dielectric film's permittivity, and the inverse capacitance of its ideal interface, calculated in r²SCAN+rVV10", "check_against_measurements": "The interface capacitance from this method failed its check against measurements, so it is only an ideal, abrupt interface's and shouldn't be taken for a real device's. On six measured capacitors it did worse than guessing, being about 60 m²/F too low for two of amorphous Al₂O₃, for which sapphire stood in, and from 7 too low to 9 too high for the others. The permittivities were far better than guessing, but also missed the bars that were set beforehand: the static one through a few crystals with soft modes, and the electronic one narrowly.", "cell": {"method": "Both lattices are from r²SCAN+rVV10 in VASP, and the electrode is strained to fit the film. This is the pair's smallest fit, whose faces needn't be those that would grow. The learned potential PET-MAD, with D3's dispersion, relaxed 32 placings and chose the endings and how the two lie. r²SCAN+rVV10 in our DFT code then relaxed the stack to 0.01 eV/Å, within any symmetry that it nearly had, and with the electrode's last 3 Å held where that potential left it. The DFT runs have no spin. It wasn't searched for unstable modes, and nothing tests whether the two would react.", "film": {"bulk_lattice_lengths_A": [2.502, 2.502, 6.471], "atoms": 112, "thickness_between_outer_atoms_A": 22.9, "plane_at_the_interface_before_relaxing": "7 B and 7 N"}, "electrode": {"bulk_lattice_lengths_A": [5.375, 5.375, 5.375], "atoms": 36, "thickness_between_outer_atoms_A": 10.7, "plane_at_the_interface_before_relaxing": "3 Si", "strain_in_the_plane": "+0.6% and +0.6%"}, "shortest_distance_across": "3.36 Å, from the electrode's Si to the film's B"}, "definitions": "The permittivity is along the film's normal. For a film of thickness t, 1/C per area is t/(ε ε₀) plus this one interface's inverse capacitance, and a capacitor's other interface adds its own. t counts from where the film would begin if all its atoms had the density of its middle, and each Å by which that plane is moved into the film adds 11.29/ε m²/F. A negative value only means that the film acts thinner than t. The added oxide thickness is the same quantity in Å of SiO₂. The electrode's imperfect screening is included. A small part of that, the Fermi level's rise within its bands, was worked out from its levels outside the program. Here t counts from 1.75 Å above the electrode's highest atom. Our DFT code's own output counts t from the input's dielectric_boundary, midway between the two sides, and lacks that small part, so it prints another value.", "with_relaxed_ions": {"method": "r²SCAN+rVV10, on 5×5 k-points with 0.15 eV of Gaussian smearing. A charged sheet over the film draws in 3×10¹² electrons per cm², and the values come from a straight line through the potential's change in the film. The ions relax in its field, at 0 K, with the film free along its normal and in shear but clamped in its plane. Constant forces cancel those that the first relaxation left.", "program": "Our DFT code (PAW, 500 eV)", "known_error": "The permittivity was a median of 4% from measurements at room temperature, on 39 crystals, but four of the five measured above 30 came out 18 to 110% too high. The inverse capacitance failed its check, and in trials on about 40 stacks a thicker film, a tighter relaxation or an electrode's finer k-mesh moved it by up to 0.8 m²/F, but for one that then fell into another structure.", "errors_from_the_lines_bend_and_any_leak_alone": {"permittivity": 0.002, "inverse_capacitance_m2_per_F": 0.03}, "static_permittivity": 3.27, "inverse_interface_capacitance_m2_per_F": 3.3, "added_oxide_thickness_A": 1.1}, "with_frozen_ions": {"method": "r²SCAN+rVV10, on 5×5 k-points with 0.15 eV of Gaussian smearing. A charged sheet over the film draws in 3×10¹² electrons per cm², and the values come from a straight line through the potential's change in the film. The ions are frozen.", "program": "Our DFT code (PAW, 500 eV)", "known_error": "The permittivity was 5% too high on average, against 36 measured crystals. This inverse capacitance wasn't compared with measurements. A k-mesh twice as fine moved it by up to 0.3 m²/F on ten electrodes. VASP repeated it within 0.5 on five of the six stacks that had a value in both codes.", "errors_from_the_lines_bend_and_any_leak_alone": {"permittivity": 0.001, "inverse_capacitance_m2_per_F": 0.02}, "electronic_permittivity": 2.74, "inverse_interface_capacitance_m2_per_F": 4.2, "added_oxide_thickness_A": 1.5}, "bulk_crystal": {"method": "The dielectric response of the film's bulk crystal in r²SCAN+rVV10, along the film's normal, at 0 K and in a fixed cell", "program": "our DFT code", "known_error": "Against measurements, the electronic value was 5% too high on average (41 crystals). The static one was a median of 5% off (43), but up to 60% too high where a mode is soft, and over three times too high in rutile.", "pressure_at_this_lattice_GPa": -0.4, "static_permittivity": 3.34, "electronic_permittivity": 2.77}, "structure": {"about": "As relaxed above. The first 112 atoms are the film's.", "cell_in_the_plane_A": [[-1.251, 6.501], [-5.005, -4.334]], "symbols": "B N B N B N B N B N B N B N B N B N B N B N B N B N B N B N B N B N B N B N B N B N B N B N B N B N B N B N B N B N B N B N B N B N B N B N B N B N B N B N B N B N B N B N B N B N B N B N B N B N B N B N B N B N B N B N B N Si Ni Si Si Ni Si Si Ni Si Si Ni Si Si Ni Si Si Ni Si Si Ni Si Si Ni Si Si Ni Si Si Ni Si Si Ni Si Si Ni Si", "positions_A": "-3.75 -0.71 42.92; -2.50 -1.44 42.92; -2.50 -1.44 39.63; -3.75 -0.71 39.63; -3.75 -0.71 36.37; -2.50 -1.44 36.37; -2.50 -1.44 33.10; -3.75 -0.71 33.10; -3.75 -0.71 29.84; -2.50 -1.44 29.84; -2.50 -1.44 26.58; -3.75 -0.71 26.58; -3.75 -0.71 23.32; -2.50 -1.44 23.32; -2.50 -1.44 20.05; -3.75 -0.71 20.05; -5.00 1.45 42.92; -3.75 0.73 42.92; -3.75 0.73 39.63; -5.00 1.45 39.63; -5.00 1.45 36.37; -3.75 0.73 36.37; -3.75 0.73 33.10; -5.00 1.45 33.10; -5.00 1.45 29.84; -3.75 0.73 29.84; -3.75 0.73 26.58; -5.00 1.45 26.58; -5.00 1.45 23.32; -3.75 0.73 23.32; -3.75 0.73 20.05; -5.00 1.45 20.05; -2.50 1.45 42.92; -1.25 0.73 42.92; -1.25 0.73 39.63; -2.50 1.45 39.63; -2.50 1.45 36.37; -1.25 0.73 36.37; -1.25 0.73 33.10; -2.50 1.45 33.10; -2.50 1.45 29.84; -1.25 0.73 29.84; -1.25 0.73 26.58; -2.50 1.45 26.58; -2.50 1.45 23.32; -1.25 0.73 23.32; -1.25 0.73 20.05; -2.50 1.45 20.04; -3.75 3.62 42.92; -2.50 2.90 42.92; -2.50 2.90 39.63; -3.75 3.62 39.63; -3.75 3.62 36.37; -2.50 2.90 36.37; -2.50 2.90 33.10; -3.75 3.62 33.10; -3.75 3.62 29.84; -2.50 2.90 29.84; -2.50 2.90 26.58; -3.75 3.62 26.58; -3.75 3.62 23.32; -2.50 2.90 23.31; -2.50 2.90 20.03; -3.75 3.62 20.04; -5.00 -2.88 42.92; -5.00 2.90 42.92; -5.00 2.90 39.63; -5.00 -2.88 39.63; -5.00 -2.88 36.37; -5.00 2.90 36.37; -5.00 2.90 33.10; -5.00 -2.88 33.10; -5.00 -2.88 29.84; -5.00 2.90 29.84; -5.00 2.90 26.58; -5.00 -2.88 26.58; -5.00 -2.88 23.32; -5.00 2.90 23.32; -5.00 2.90 20.05; -5.00 -2.88 20.05; -1.25 3.62 42.92; -5.00 -1.44 42.92; -5.00 -1.44 39.63; -1.25 3.62 39.63; -1.25 3.62 36.37; -5.00 -1.44 36.37; -5.00 -1.44 33.10; -1.25 3.62 33.10; -1.25 3.62 29.84; -5.00 -1.44 29.84; -5.00 -1.44 26.58; -1.25 3.62 26.58; -1.25 3.62 23.32; -5.00 -1.44 23.32; -5.00 -1.44 20.05; -1.25 3.62 20.04; -1.25 -0.71 42.92; -1.25 5.06 42.92; -1.25 5.06 39.63; -1.25 -0.71 39.63; -1.25 -0.71 36.37; -1.25 5.06 36.37; -1.25 5.06 33.10; -1.25 -0.71 33.10; -1.25 -0.71 29.84; -1.25 5.06 29.84; -1.25 5.06 26.58; -1.25 -0.71 26.58; -1.25 -0.71 23.32; -1.25 5.06 23.32; -1.25 5.06 20.05; -1.25 -0.71 20.05; -3.33 -2.88 6.00; -5.42 -2.16 6.75; -5.00 -4.33 7.46; -5.42 -2.16 9.02; -5.00 -4.33 9.81; -3.33 -2.88 10.60; -5.00 -4.33 12.13; -3.33 -2.88 12.92; -5.42 -2.16 13.70; -3.33 -2.88 15.28; -5.42 -2.16 15.97; -5.00 -4.33 16.67; -5.84 0.01 6.00; -1.67 -1.44 6.75; -2.50 2.90 7.46; -1.67 -1.44 9.02; -2.50 2.90 9.81; -5.84 0.01 10.60; -2.50 2.90 12.13; -5.84 0.01 12.92; -1.67 -1.44 13.70; -5.84 0.01 15.28; -1.67 -1.44 15.97; -2.50 2.90 16.67; -2.08 0.73 6.00; -4.17 1.45 6.75; -3.75 -0.71 7.46; -4.17 1.45 9.02; -3.75 -0.71 9.82; -2.08 0.73 10.60; -3.75 -0.71 12.13; -2.08 0.73 12.92; -4.17 1.45 13.70; -2.08 0.73 15.28; -4.17 1.45 15.97; -3.75 -0.71 16.67"}, "run_times": ["structure search with the learned potential PET-MAD and D3 (148 atoms): 623 s on 16 vCPUs (AMD EPYC).", "r²SCAN+rVV10 relaxation of the stack in our DFT code (148 atoms): 196 s on 16 vCPUs (AMD EPYC).", "r²SCAN+rVV10 gating of the stack with frozen ions in our DFT code (148 atoms): 216 s on 16 vCPUs (AMD EPYC).", "r²SCAN+rVV10 gating of the stack with relaxed ions in our DFT code (148 atoms): 1,743 s on 16 vCPUs (Intel Xeon).", "r²SCAN+rVV10 dielectric response of the bulk crystal in our DFT code (4 atoms): 15 s on 16 vCPUs (AMD EPYC)."]}